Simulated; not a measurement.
{"title": "A matched pair for the selective deposition of Ru: Ru(EtCp)₂, with SiMe₃(NMe₂) as the inhibitor, on Ru(0001) and on hydroxylated SiC", "precursor": "Ru(EtCp)₂ [bis(ethylcyclopentadienyl)ruthenium]", "inhibitor": "SiMe₃(NMe₂) [(dimethylamino)trimethylsilane]", "co-reactant": "H₂ [hydrogen]", "series": ["Selective deposition: Ru(EtCp)₂ [bis(ethylcyclopentadienyl)ruthenium], after SiMe₃(NMe₂) [(dimethylamino)trimethylsilane], on two surfaces. The first is bare Ru(0001), and the second is each member in turn"], "method": "Plane-wave PAW DFT, on periodic slabs. Learned potentials quenched any glass and proposed the poses and paths, and r²SCAN+rVV10 refined the lowest, so it gives the structures, bond lengths and charges. The other functionals' energies are single points on those structures, with hybrids only where the slab has a gap. A lower pose or path may exist, and only a few sorts of first reaction were searched. On a layer those were up to three sorts at what is left of the surface, and one attack on the inhibitor.", "known_errors": "Such calculations failed our test of whether they predict a measured selectivity. A kinetic rule, which we fixed beforehand, turned their energies into a call of growth on one surface, on the other, or with no selectivity. It was right for 22 of 50 published cases (44%), where always saying “no selectivity” is right for 25. Of the 25 selective cases it got 6 and had 3 backwards, and it called 9 of the other 25 selective. Where all the functionals agreed it was right for 19 of 38. On 24 further cases it got 11, as does that same guess. This tests the slabs, the energies and that rule together, and says nothing of any one energy's accuracy. The simpler comparisons of rates that are given here weren't tested themselves, and neither they nor the methods' agreement should be read as a forecast of whether or where a film grows. Each surface is one small, ideal patch, which is taken to stay as it is. A rate is that of the most reactive site that was found, however scarce, so a face with few such sites can seem as reactive as one with many. Steps, grain boundaries, dirt, later reactions, the precursor's decomposition in the gas and the growth of nuclei are left out, so a ratio of first steps' rates isn't a film's selectivity. This method's transition states missed our check against measurements: r²SCAN+rVV10 put 18 of 19, mostly of small molecules on silicon and metals, lower against the gas than experiments do, and was off by 0.38 eV on average (76% of their mean size, or 3.7 decades in a rate at 250 °C), and rev-vdW-DF2 by 0.30 eV (59%). A second check judged r²SCAN+rVV10's mean errors by pass marks that we fixed beforehand. Its measurements are mostly of small molecules, and its desorptions mostly of weakly bound ones, near 200 K. The 55 free-energy barriers to desorption from metals were 22% off, mostly too high, which passes, but is no better than guessing one value for all (rev-vdW-DF2 was 30% off, mostly too low, and misses). Without Au and Ag r²SCAN+rVV10's error is 32%, which would miss. The 31 on bare oxides and graphite were 18% off, which passes (rev-vdW-DF2 was 29% off, and misses). The 20 prefactors of desorption were 1.5 decades off, mostly too high, which only just passes, but is no better than guessing one value for all. The 16 free-energy barriers to a first reaction on metals were 26% off, mostly too low, which misses (rev-vdW-DF2 was 26% off, mostly too low, and misses). The 14 free-energy barriers to a layer's decomposition on metals were 51% off, mostly too high, which misses, and is no better than guessing one value for all (rev-vdW-DF2 was 50% off, and misses). The worst was four times too high, in a perfect layer that left its fragments no free site, and 3 more layers gave no value. The 10 chances that a precursor reacts at a collision were 4.2 decades off, too high in 8, which misses, and is no better than guessing one value for all (rev-vdW-DF2 was 4.0 decades off, too high in 8, and misses). About half of those references are our estimates from the dose that saturates a face, whereas the calculation is for its best site. The 12 chances that H₂ or CH₄ reacts at a collision with a metal were 1.6 decades off, too high in 12, which passes (rev-vdW-DF2 was 1.0 decades off, too high in 10, and passes). The 43 full layers' densities were 27% off, which misses. On metals the outcome was right for 42 of 43 molecules that react on heating, and 18 of 27 that leave whole, which misses. Another 5 of its slowest cases hadn't ended. No rate was checked for a precursor of Mo, Ru or Hf, on a native oxide, or for any precursor on a layer.", "definitions": "Energies are electronic ones, in eV, with no zero-point term. A binding energy, a top and a reaction energy count from the surface and the molecule apart, and are negative where they lie lower. A reaction's top is its highest saddle, or what stands in for one, and its products may lie higher still. Its barrier is that top above the whole molecule's bound state, as it's given. No barrier was searched between that state and the gas or a path's start, so the desorption barrier is taken as the binding's size. A reaction's values are those of the site where its path was followed, and its product may lie lower at another. A table of the fastest reaction's rates takes each method's own fastest at each temperature. But on a layer each reaction's way in from the gas was followed too, and gives the top where it's the harder step. A layer's loss counts from the intact layer, with any co-reactant apart. It's that of one of the better-held molecules, so a weaker one may go sooner, and the last ones later. A method that has no value for it is given r²SCAN+rVV10's in the fates. Those and the uptakes are a freshly dosed layer's, before any co-reactant. A star marks what is bound to the surface, and ·H a molecule or ligand that has taken up a hydrogen.", "rates": {"about": "Rates are by transition-state theory, from each named method's energies on r²SCAN+rVV10's structures, with a value for each temperature. The spread is the range of the methods' logarithms. rev-vdW-DF2 and optB88-vdW are close kin, so their agreement shows little. Gases are ideal, with their translation, rigid rotation, symmetry number and spin. Calculated vibrations are r²SCAN+rVV10's harmonic ones, of the whole molecule and of the surface's light atoms that it engages. A small imaginary one counts as real, and any under 50 cm⁻¹ is raised to that. Estimated vibrations come from a rule of ours, which turns a gas's rigid motions into soft vibrations and is fitted to calculated ones, so their prefactors are only typical ones. On 919 calculated states, most of them outside that fit, it misses the free energy's thermal part by 12% on average (about 13-fold in a rate at 280 °C), and by far more with bulky ligands, so it's shifted to match a like calculated state where there is one. For a bulky precursor that is bonded or reacting on an insulator's layer, that shift instead comes from fits of ours to how tightly its structure is held, made on about 4,000 calculated states. With each face left out in turn, they miss those states' thermal part by 5% on average (about threefold in a rate at 250 °C). They're less sure in the most crowded states, and at a top that is no saddle. On a conductor's layer the same fits are used, and are less sure, since they were made on insulators. They're corrected there by half of their mean miss on the clean face, for that precursor or else for others. Every site is taken to cover 0.2 nm², to match the calculated one, to ignore its neighbours and to trap each molecule that strikes it while it's empty. Desorption follows from that by detailed balance. “At once” marks a constant over kT/h, about 10¹³ s⁻¹, where this theory fails and no spread is given. A reaction's rate is how fast an unreacted site is converted for good, if that were its only reaction. A product can fall back until its by-product leaves, or until a further step uses it up, which is assumed to take a second. Only the time that a site spends unreacted is counted, so a rate can exceed that step's. A layer's group that leaves as a molecule counts as lost only once it's in the gas. An H atom that splits off an arriving molecule on a metal is assumed not to return. The rate includes the wait for a molecule, so it can't exceed the collisions, and methods that all reach that limit may still differ on the barrier. Tunnelling, other conformers and a weakly bound molecule's free gliding are left out, so the spread isn't the whole error. These are single steps on an ideal face, and not rates of growth.", "celsius": [150, 250, 350], "pressures_Pa": {"precursor": 10, "inhibitor": 100, "co-reactant": 100}}, "surfaces": {"Ru(0001)": {"is": "bare Ru(0001)", "work_function_eV": {"r²SCAN+rVV10": 5.15}}, "hydroxylated SiC": {"is": "4H-SiC(0001), with one OH on each top Si atom", "note": "The full, ordered layer is an idealised ending. It ends on a hexagonally stacked bilayer, which is one of this polytype's two sorts of terrace.", "slab's_band_edges_from_the_vacuum_eV": {"r²SCAN+rVV10": {"highest_filled": -5.78, "lowest_empty": -3.0}, "HSE06-D3(BJ)": {"highest_filled": -6.28, "lowest_empty": -2.91}}}}, "precursor_on_the_clean_surfaces": {"Ru(0001)": {"cell": "1.01 nm², 64 atoms before the gas, 3×3 k-points and 510 eV", "doubts": ["Some of these results are doubtful; see the notes after them."], "whole_molecule": {"held_by": "3 bonds between its Ru and the face's Ru and 5 bonds between its C and the face's Ru", "shortest_distances_Å": {"its Ru to the face's Ru": 2.56, "its C to the face's Ru": 2.14}, "its_most_stretched_bond": "Ru–C, by 114%", "bader_charge_of_the_bound_molecule_e": -0.38, "binding_energy_eV": {"r²SCAN+rVV10": -3.15, "rev-vdW-DF2": -2.7, "optB88-vdW": -2.62, "spread": "0.53 eV (17%)"}, "vibrations": "calculated", "desorption": {"log10_prefactor_per_second_at_250_C": 18.1, "log10_rate_constant_per_second": {"r²SCAN+rVV10": [-20.3, -13.0, -8.0], "rev-vdW-DF2": [-15.0, -8.6, -4.3], "optB88-vdW": [-14.0, -7.9, -3.7], "spread": [6.3, 5.1, 4.3]}}}, "fastest_reaction_by_r²SCAN+rVV10_at_250_C": {"equation": "Ru(EtCp)₂ → C₁₄H₁₇Ru* + H*, by C–H scission", "doubts": ["Its top is the highest structure on the lowest way through all that DFT's search calculated, and may be no true saddle.", "Some of these results are doubtful; see the notes after them."], "sort": "scission of one of its C–H bonds", "lengths_at_its_top_Å": {"C–H, parting": 1.44}, "bader_charge_of_the_gas's_atoms_at_its_end_e": -0.59, "barrier_eV": {"r²SCAN+rVV10": 0.21, "rev-vdW-DF2": 0.18, "optB88-vdW": 0.22, "spread": "0.04 eV (19%)"}, "reaction_energy_eV": {"r²SCAN+rVV10": -3.94, "rev-vdW-DF2": -3.44, "optB88-vdW": -3.31, "spread": "0.63 eV (16%)"}, "vibrations": "calculated", "log10_prefactor_per_second_at_250_C": 13.0, "notes_on_the_results": {"doubts": ["An approximate top stands in for its transition state, so its rate is rough.", "On its path the molecule comes near its periodic image, so the values include that contact."]}}, "log10_rate_of_the_fastest_reaction_per_site_per_second": {"r²SCAN+rVV10": [4.2, 4.1, 4.1], "rev-vdW-DF2": [4.2, 4.1, 4.1], "optB88-vdW": [4.2, 4.1, 4.1], "spread": [0.0, 0.0, 0.0]}, "other_reactions": [{"equation": "Ru(EtCp)₂ → Ru(EtCp)* + EtCp*", "no_result": "DFT followed it, but its top, its product or its rate was unsound, so its values are left out. As calculated it wasn't clearly faster than those that are given, though it might be."}], "notes_on_the_results": {"doubts": ["The bound molecule comes within 2.3 Å of its periodic image, so its energy includes that contact.", "The bound molecule has a bond far longer than in the gas (Ru–C, by 114%), so it's only loosely called whole. Its binding, and the barriers that count from it, are those of a molecule that has already opened or partly come apart."]}}, "hydroxylated SiC": {"cell": "0.98 nm², 132 atoms before the gas, 1×1 k-points and 540 eV", "whole_molecule": {"held_by": "no bond or hydrogen bond, going by distances", "shortest_distances_Å": {"its H to the face's O": 2.32}, "bader_charge_of_the_bound_molecule_e": 0.02, "binding_energy_eV": {"r²SCAN+rVV10": -0.79, "rev-vdW-DF2": -0.7, "optB88-vdW": -1.03, "HSE06-D3(BJ)": -0.84, "ωB97M-V": -0.89, "spread": "0.33 eV (42%)"}, "vibrations": "calculated", "desorption": {"log10_prefactor_per_second_at_250_C": 17.5, "log10_rate_constant_per_second": {"r²SCAN+rVV10": [9.4, 10.9, 12.0], "rev-vdW-DF2": [10.5, 11.8, 12.7], "optB88-vdW": [6.6, 8.7, 10.1], "HSE06-D3(BJ)": [8.8, 10.5, 11.6], "ωB97M-V": [8.2, 10.0, 11.2], "spread": [3.9, 3.1, 2.6]}}}, "fastest_reaction_by_r²SCAN+rVV10_at_250_C": {"equation": "O–H* + Ru(EtCp)₂ → O–Ru(EtCp)* + EtCpH", "doubts": ["Some of these results are doubtful; see the notes after them."], "sort": "exchange of its EtCp with the face's O–H", "lengths_at_its_top_Å": {"O–H, parting": 2.34, "H–C, forming": 1.09, "Ru–O, forming": 2.43}, "barrier_eV": {"r²SCAN+rVV10": 2.78, "rev-vdW-DF2": 2.76, "optB88-vdW": 2.66, "HSE06-D3(BJ)": 3.01, "ωB97M-V": 2.98, "spread": "0.35 eV (13%)"}, "reaction_energy_with_the_by_product_in_the_gas_eV": {"r²SCAN+rVV10": 1.5, "rev-vdW-DF2": 1.56, "optB88-vdW": 1.28, "HSE06-D3(BJ)": 1.53, "ωB97M-V": 1.46, "spread": "0.28 eV (19%)"}, "desorption_barrier_of_the_by_product_eV": "The products lie under 0.1 eV higher apart than where the path ended, which may be a strained state.", "vibrations": "calculated", "log10_prefactor_per_second_at_250_C": 11.5, "notes_on_the_results": {"doubts": ["A stretch of its way has no located saddle, and a higher one may lie there.", "One of its bonds parts where no saddle was located, so its saddle is that of another stage.", "On its path the molecule comes near its periodic image, so the values include that contact."]}}, "log10_rate_of_the_fastest_reaction_per_site_per_second": {"r²SCAN+rVV10": [-26.9, -22.1, -18.9], "rev-vdW-DF2": [-27.8, -22.9, -19.6], "optB88-vdW": [-22.7, -18.7, -16.1], "HSE06-D3(BJ)": [-29.1, -24.0, -20.5], "ωB97M-V": [-28.1, -23.2, -19.8], "spread": [6.4, 5.3, 4.4]}}}, "inhibitor_on_the_clean_surfaces": {"Ru(0001)": {"cell": "1.01 nm², 64 atoms before the gas, 3×3 k-points and 510 eV", "whole_molecule": {"held_by": "1 bond between its N and the face's Ru", "shortest_distances_Å": {"its N to the face's Ru": 2.35}, "its_most_stretched_bond": "Si–N, by 5%", "bader_charge_of_the_bound_molecule_e": 0.03, "binding_energy_eV": {"r²SCAN+rVV10": -1.45, "rev-vdW-DF2": -1.1, "optB88-vdW": -1.15, "spread": "0.35 eV (24%)"}, "vibrations": "calculated", "desorption": {"log10_prefactor_per_second_at_250_C": 18.7, "log10_rate_constant_per_second": {"r²SCAN+rVV10": [1.7, 5.0, 7.2], "rev-vdW-DF2": [5.9, 8.4, 10.0], "optB88-vdW": [5.3, 7.9, 9.6], "spread": [4.2, 3.4, 2.8]}}}, "fastest_reaction_by_r²SCAN+rVV10_at_250_C": {"equation": "SiMe₃(NMe₂) → C₅H₁₄NSi* + H*, by C–H scission", "doubts": ["Some of these results are doubtful; see the notes after them."], "sort": "scission of one of its C–H bonds", "lengths_at_its_top_Å": {"C–H, parting": 1.45}, "bader_charge_of_the_gas's_atoms_at_its_end_e": -0.6, "barrier_eV": {"r²SCAN+rVV10": 0.3, "rev-vdW-DF2": 0.34, "optB88-vdW": 0.47, "spread": "0.17 eV (57%)"}, "top_eV": {"r²SCAN+rVV10": -1.16, "rev-vdW-DF2": -0.77, "optB88-vdW": -0.69, "spread": "0.47 eV (41%)"}, "reaction_energy_eV": {"r²SCAN+rVV10": -2.25, "rev-vdW-DF2": -1.81, "optB88-vdW": -1.68, "spread": "0.57 eV (25%)"}, "vibrations": "calculated", "log10_prefactor_per_second_at_250_C": 12.0, "notes_on_the_results": {"doubts": ["Its reaction energy is that of a lower form of the product, to which no way was calculated."]}}, "log10_rate_of_the_fastest_reaction_per_site_per_second": {"r²SCAN+rVV10": [5.4, 5.3, 5.3], "rev-vdW-DF2": [5.4, 5.3, 5.1], "optB88-vdW": [5.4, 5.2, 4.7], "spread": [0.0, 0.1, 0.6]}, "other_reactions": [{"equation": "SiMe₃(NMe₂) → SiMe₃* + NMe₂*", "doubts": ["Some of these results are doubtful; see the notes after them."], "r²SCAN+rVV10": {"reaction_energy_eV": -2.14}, "notes_on_the_results": {"doubts": ["No path was found.", "On its path the molecule comes near its periodic image, so the values include that contact.", "Its reaction energy is that of a lower form of the product, to which no way was calculated."]}}]}, "hydroxylated SiC": {"cell": "0.98 nm², 132 atoms before the gas, 1×1 k-points and 540 eV", "whole_molecule": {"held_by": "1 hydrogen bond between its N and the face's H", "shortest_distances_Å": {"its N to the face's H": 2.0}, "bader_charge_of_the_bound_molecule_e": 0.05, "binding_energy_eV": {"r²SCAN+rVV10": -0.64, "rev-vdW-DF2": -0.55, "optB88-vdW": -0.77, "HSE06-D3(BJ)": -0.63, "ωB97M-V": -0.68, "spread": "0.22 eV (34%)"}, "vibrations": "calculated", "desorption": {"log10_prefactor_per_second_at_250_C": 17.9, "log10_rate_constant_per_second": {"r²SCAN+rVV10": [11.5, 12.7, "at once"], "rev-vdW-DF2": [12.5, "at once", "at once"], "optB88-vdW": [9.9, 11.4, 12.4], "HSE06-D3(BJ)": [11.6, 12.8, "at once"], "ωB97M-V": [10.9, 12.3, "at once"], "spread": [2.6, null, null]}}}, "fastest_reaction_by_r²SCAN+rVV10_at_250_C": {"equation": "O–H* + SiMe₃(NMe₂) → O–SiMe₃* + HNMe₂", "doubts": ["Some of these results are doubtful; see the notes after them."], "sort": "exchange of its NMe₂ with the face's O–H", "lengths_at_its_top_Å": {"O–H, parting": 1.88, "H–N, forming": 1.02, "Si–O, forming": 1.87}, "barrier_eV": {"r²SCAN+rVV10": 1.6, "rev-vdW-DF2": 1.62, "optB88-vdW": 1.62, "HSE06-D3(BJ)": 1.64, "ωB97M-V": 1.61, "spread": "0.04 eV (2%)"}, "top_eV": {"r²SCAN+rVV10": 0.96, "rev-vdW-DF2": 1.07, "optB88-vdW": 0.85, "HSE06-D3(BJ)": 1.01, "ωB97M-V": 0.92, "spread": "0.22 eV (23%)"}, "reaction_energy_with_the_by_product_in_the_gas_eV": {"r²SCAN+rVV10": -0.4, "rev-vdW-DF2": -0.27, "optB88-vdW": -0.43, "HSE06-D3(BJ)": -0.43, "ωB97M-V": -0.47, "spread": "0.20 eV (50%)"}, "desorption_barrier_of_the_by_product_eV": {"r²SCAN+rVV10": 0.39, "rev-vdW-DF2": 0.32, "optB88-vdW": 0.47, "HSE06-D3(BJ)": 0.36, "ωB97M-V": 0.42, "spread": "0.15 eV (38%)"}, "vibrations": "calculated", "log10_prefactor_per_second_at_250_C": 8.6, "notes_on_the_results": {"doubts": ["One of its bonds parts where no saddle was located, so its saddle is that of another stage."]}}, "log10_rate_of_the_fastest_reaction_per_site_per_second": {"r²SCAN+rVV10": [-17.7, -15.1, -13.4], "rev-vdW-DF2": [-19.0, -16.2, -14.2], "optB88-vdW": [-16.4, -14.1, -12.5], "HSE06-D3(BJ)": [-18.3, -15.6, -13.8], "ωB97M-V": [-17.3, -14.8, -13.1], "spread": [2.6, 2.1, 1.7]}}}, "inhibitor_layers": {"Ru(0001)": {"form": "a layer of SiC₅H₁₄N from SiMe₃(NMe₂), held by C–Ru and N–Ru bonds (SiMe₃(NMe₂) → SiC₅H₁₄N* + ½ H₂)", "molecules_in_the_cell": 3, "molecules_per_nm2": 1.9, "height_Å": 5.4, "bonds_to_the_face": {"C–Ru": {"for_each_molecule": 3.0, "mean_Å": 2.33}, "N–Ru": {"for_each_molecule": 1.0, "mean_Å": 2.34}}, "share_of_the_face_hidden_from_above": 0.8, "widest_opening_from_above_Å": 1.8, "widest_opening_with_one_missing_Å": 7.6, "energy_of_adding_the_first_eV": {"r²SCAN+rVV10": -1.65, "rev-vdW-DF2": -1.35, "optB88-vdW": -1.29, "spread": "0.36 eV (22%)"}, "loss_by_heat": {"equation": "C₅H₁₄NSi* → CH₂* + C₄H₁₂NSi*", "doubts": ["Only the scission of one of each molecule's Si–C bonds was searched. Its other bonds may part far sooner.", "Some of these results are doubtful; see the notes after them."], "top_eV": {"r²SCAN+rVV10": 0.25, "rev-vdW-DF2": 0.23, "optB88-vdW": 0.3, "spread": "0.07 eV (28%)"}, "reaction_energy_eV": {"r²SCAN+rVV10": -0.73, "rev-vdW-DF2": -0.68, "optB88-vdW": -0.59, "spread": "0.14 eV (19%)"}, "vibrations": "calculated and estimated", "log10_rate_of_crossing_its_top_per_molecule_per_second": {"r²SCAN+rVV10": [10.1, 10.6, 11.0], "rev-vdW-DF2": [10.3, 10.8, 11.1], "optB88-vdW": [9.4, 10.1, 10.5], "spread": [0.9, 0.7, 0.6]}, "notes_on_the_results": {"doubts": ["By r²SCAN+rVV10 at 250 °C its product mostly falls back, so its rate of crossing is an upper limit on its decomposing by this path.", "Another proposed path, which might be lower, came to nothing in DFT.", "In C₅H₁₄NSi* → CH₂* + C₄H₁₂NSi* nothing was followed to the gas. Its products were reached by no joined path, and may still lie far above their lowest places. So the molecule may decompose nearly as fast as it crosses that top.", "Its reaction energy is that of a lower form of the product, to which no way was calculated."]}}, "loss_by_H₂": {"equation": "C₅H₁₄NSi* + H₂ → SiMe₃(NMe₂) + H*", "doubts": ["Some of these results are doubtful; see the notes after them."], "top_eV": {"r²SCAN+rVV10": -0.13, "rev-vdW-DF2": 0.01, "optB88-vdW": 0.06, "spread": "0.19 eV (146%)"}, "reaction_energy_with_the_by_product_in_the_gas_eV": {"r²SCAN+rVV10": 0.61, "rev-vdW-DF2": 0.45, "optB88-vdW": 0.54, "spread": "0.16 eV (26%)"}, "vibrations": "calculated", "log10_rate_per_molecule_per_second": {"r²SCAN+rVV10": [-1.6, 2.5, 4.5], "rev-vdW-DF2": [1.6, 3.6, 3.9], "optB88-vdW": [2.0, 3.4, 3.5], "spread": [3.6, 1.1, 1.0]}, "notes_on_the_results": {"doubts": ["Its path passes through a minimum at -1.14 eV in r²SCAN+rVV10, and its rate includes the wait there, with another state's vibrations standing in for that minimum's.", "This is of H₂'s binding. The face has rearranged under the bound molecule, in that 2 of its Ru–C and 1 of its Ru–H bonds parted. The binding includes that, and no barrier to it was searched for.", "This is of H₂'s binding. The bound molecule has a bond far longer than in the gas (H–H, by 31%), so it's only loosely called whole.", "The layer is crowded, in that its weakest molecule gains 0.4 eV less than a lone one in r²SCAN+rVV10. Any one molecule's loss can relieve that, so a fast loss may only thin the layer."]}}}, "hydroxylated SiC": {"no_layer": "No layer was built, since by r²SCAN+rVV10 the whole molecule leaves within a second even at 100 °C, and no reaction that was found would leave a lasting product within an hour at 1 kPa and up to 400 °C."}}, "precursor_on_a_full_layer": {"Ru(0001)": {"note": "These take the layer as given, though r²SCAN+rVV10 doesn't show it to stay at 150 or 250 or 350 °C.", "cell": "1.57 nm², with 163 atoms in the slab and its layer, 2×2 k-points and a cutoff of 510 eV", "not_searched": ["The clean face's reaction Ru(EtCp)₂ → Ru(EtCp)* + EtCp* wasn't searched here."], "whole_molecule": {"held_by": "no bond or hydrogen bond, going by distances", "shortest_distances_Å": {"its H to an inhibitor's H": 2.06}, "height_of_its_Ru_above_the_undisturbed_layer's_highest_heavy_atom_Å": 2.9, "bader_charge_of_the_bound_molecule_e": -0.01, "binding_energy_eV": {"r²SCAN+rVV10": -0.63, "rev-vdW-DF2": -0.56, "optB88-vdW": -0.82, "spread": "0.26 eV (41%)"}, "vibrations": "estimated", "desorption": {"log10_rate_constant_per_second": {"r²SCAN+rVV10": [12.0, "at once", "at once"], "rev-vdW-DF2": [12.8, "at once", "at once"], "optB88-vdW": [9.8, 11.4, 12.5], "spread": [3.0, null, null]}}}, "fastest_reaction_by_r²SCAN+rVV10_at_250_C": {"equation": "Ru(EtCp)₂ → C₁₄H₁₇Ru* + H*, by C–H scission", "doubts": ["Some of these results are doubtful; see the notes after them."], "sort": "scission of one of its C–H bonds", "lengths_at_its_top_Å": {"C–H, parting": 1.51}, "barrier_eV": {"r²SCAN+rVV10": 0.75, "rev-vdW-DF2": 0.95, "optB88-vdW": 0.91, "spread": "0.20 eV (27%)"}, "reaction_energy_eV": {"r²SCAN+rVV10": -0.47, "rev-vdW-DF2": -0.14, "optB88-vdW": -0.47, "spread": "0.33 eV (70%)"}, "vibrations": "estimated", "log10_prefactor_per_second_at_250_C": 12.6, "notes_on_the_results": {"doubts": ["By r²SCAN+rVV10 at 250 °C its H could return within a second, so its rate holds only if that H is carried off.", "The search moved inhibitors by up to 2.6 Å across the face, and the energies include that. No barrier to those moves was calculated, so the layer may block more than this shows."]}}, "log10_rate_of_the_fastest_reaction_per_site_per_second": {"r²SCAN+rVV10": [-1.5, -1.6, -1.6], "rev-vdW-DF2": [-4.8, -4.3, -3.8], "optB88-vdW": [-1.3, -1.4, -1.4], "spread": [3.5, 2.9, 2.4]}}}, "precursor_on_a_layer_with_one_molecule_missing": {"Ru(0001)": {"note": "These take the layer as given, though r²SCAN+rVV10 doesn't show it to stay at 150 or 250 or 350 °C.", "cell": "1.57 nm², with 142 atoms in the slab and its layer, 2×2 k-points and a cutoff of 510 eV", "not_searched": ["No further reaction was searched, since in the learned potential the precursor reacts freely with the face itself."], "whole_molecule": {"held_by": "bonding of its Ru to the face's Ru, bonding of its H to the face's Ru and bonding of its C to the face's Ru", "shortest_distances_Å": {"its H to the face's Ru": 1.79, "its Ru to the face's Ru": 2.47}, "height_of_its_Ru_above_the_undisturbed_layer's_highest_heavy_atom_Å": -2.6, "bader_charge_of_the_bound_molecule_e": -0.33, "binding_energy_eV": {"r²SCAN+rVV10": -0.91, "rev-vdW-DF2": -0.58, "optB88-vdW": -0.83, "spread": "0.33 eV (36%)"}, "vibrations": "estimated", "desorption": {"log10_prefactor_per_second_at_250_C": 18.0, "log10_rate_constant_per_second": {"r²SCAN+rVV10": [6.7, 8.9, 10.3], "rev-vdW-DF2": [10.6, 12.0, 13.0], "optB88-vdW": [7.6, 9.6, 10.9], "spread": [3.9, 3.1, 2.7]}}}, "fastest_reaction_by_r²SCAN+rVV10_at_250_C": {"equation": "Ru(EtCp)₂ → C₁₄H₁₇Ru* + H*, by C–H scission", "doubts": ["Some of these results are doubtful; see the notes after them."], "sort": "scission of one of its C–H bonds", "lengths_at_its_top_Å": {"C–H, parting": 1.4}, "barrier_eV": "Its top lies below the bound state that is given.", "top_eV": {"r²SCAN+rVV10": -1.06, "rev-vdW-DF2": -0.71, "optB88-vdW": -0.91, "spread": "0.35 eV (33%)"}, "reaction_energy_eV": {"r²SCAN+rVV10": -1.36, "rev-vdW-DF2": -0.99, "optB88-vdW": -1.31, "spread": "0.37 eV (27%)"}, "vibrations": "estimated", "notes_on_the_results": {"doubts": ["By r²SCAN+rVV10 at 250 °C its H could return within a second, so its rate holds only if that H is carried off.", "Its saddle wasn't followed down to the reactants and the products."]}}, "log10_rate_of_the_fastest_reaction_per_site_per_second": {"r²SCAN+rVV10": [4.2, 4.1, 4.1], "rev-vdW-DF2": [4.2, 4.1, 4.1], "optB88-vdW": [4.2, 4.1, 4.1], "spread": [0.0, 0.0, 0.0]}}}, "comparison": {"about": "These are calculated steps on ideal slabs, and no forecast of whether or where a film grows, even where the methods agree. A rule that we built on such steps called 22 of 50 published cases of selective deposition rightly (44%), where always saying “no selectivity” gets 25. What follows comes from the same states as the rates above. The precursor's uptake is how often an empty site gains it for at least a second. Where the bound molecule stays that long, every collision is assumed to count, less any that a calculated saddle before that state turns back. Otherwise it's the collisions times the chance of its likeliest reaction that leaves its central atom there. It has a range where a product can fall back or carry that atom off, or where the whole molecule, if it ignored its neighbours, would fill most sites but leaves within a second, as the further step that uses that state up takes a second or no time. Where r²SCAN+rVV10 has a by-product leave within that second, its calculated exit is the further step, and gives no range. By our own criterion the inhibitor stays where a lone molecule takes the layer's form within 100 s at 100 Pa, and then can't return to the gas within a second. A form that loses an H to a metal, or an acidic one to a bare metallic nitride's N or a metal's adsorbed O (whose hop to the metal is assumed), stays instead unless it's over 0.2 eV uphill in free energy, with that H adsorbed or gone as H₂ at 0.1 Pa, and always where we lack the H's energy. The layer is then taken to be complete, unless heat removes one of its molecules, or takes one over the top of a scission on a metal (other than a β hydrogen's), within a second, which may only thin it, and the precursor then has no rate. Nor has it where a form that wouldn't last crosses such a top, or loses one of two fragments other than H, sooner than it returns to the gas. Otherwise, where no form stays the surface is taken to be clean, though a few molecules may still break there, and where only another form does, whose layer wasn't calculated, the precursor has no rate. A layer is full by our own cut-off on what a further molecule gains, and a missing molecule's site is as it was before the inhibitor came. Further bonds, cross-links and reactions of a molecule's leftover ligands are left out, and only a few sorts of loss were searched. A form that has given off a by-product is assumed not to return, though on a hydroxylated oxide it might, by taking a neighbouring OH's proton.", "the_inhibitor's_fate": {"Ru(0001)": {"note": "These leave out a possible way of decomposing, which wasn't searched.", "r²SCAN+rVV10": ["thins or decomposes", "thins or decomposes", "thins or decomposes"], "rev-vdW-DF2": ["thins or decomposes", "thins or decomposes", "thins or decomposes"], "optB88-vdW": ["thins or decomposes", "thins or decomposes", "thins or decomposes"]}, "hydroxylated SiC": {"r²SCAN+rVV10": ["reacts too slowly to stay", "reacts too slowly to stay", "reacts too slowly to stay"], "rev-vdW-DF2": ["reacts too slowly to stay", "reacts too slowly to stay", "reacts too slowly to stay"], "optB88-vdW": ["reacts too slowly to stay", "reacts too slowly to stay", "reacts too slowly to stay"], "HSE06-D3(BJ)": ["reacts too slowly to stay", "reacts too slowly to stay", "reacts too slowly to stay"], "ωB97M-V": ["reacts too slowly to stay", "reacts too slowly to stay", "reacts too slowly to stay"]}}, "log10_of_the_precursor's_uptake_on_Ru(0001)_over_that_on_hydroxylated SiC": {"without the inhibitor": {"r²SCAN+rVV10": [31.0, 26.3, 23.0], "rev-vdW-DF2": [32.0, 27.0, 23.7], "optB88-vdW": [26.8, 22.9, 20.2], "spread": [5.2, 4.1, 3.5]}}, "at_250_C": {"the inhibitor": "By r²SCAN+rVV10, on Ru(0001) the inhibitor thins or decomposes, and on hydroxylated SiC it reacts too slowly to stay. On Ru(0001) heat breaks up a better-held molecule of the layer in very roughly 10^-11 s (C₅H₁₄NSi* → CH₂* + C₄H₁₂NSi*, -0.7 eV), though its fragments may rejoin. What that leaves can differ from the calculated gap. On Ru(0001) H₂ removes a better-held molecule of the layer in about 10^-3 s (C₅H₁₄NSi* + H₂ → SiMe₃(NMe₂) + H*, +0.6 eV), which may only thin it, as it's crowded. What that leaves can differ from the calculated gap.", "without the inhibitor": "By r²SCAN+rVV10, on Ru(0001) the precursor binds by 3.2 eV and stays, and is assumed to be taken up at every collision, which is an upper limit, as any barrier on its way in is left out. On Ru(0001) its bound state already has a bond far longer than in the gas, and so is partly reacted. On hydroxylated SiC the precursor is taken up by reacting (O–H* + Ru(EtCp)₂ → O–Ru(EtCp)* + EtCpH), at under 10^-10 s⁻¹. On hydroxylated SiC part of that reaction's way has no calculated top, so the rate may be too high. Its calculated uptake is at least tenfold faster on Ru(0001) by all 3 methods."}}, "run_times": {"about": "Measured hours of all the calculations that this pair draws on, most of which other records share. A card is a GPU.", "programs": ["dft", "dft", "PET-MAD-S 1.6.0", "simple-dftd3 1.7"], "r²SCAN+rVV10": {"core_hours": 2026.0, "card_hours": 0.26}, "rev-vdW-DF2": {"core_hours": 167.73}, "optB88-vdW": {"core_hours": 162.48}, "HSE06-D3(BJ)": {"core_hours": 8.58, "card_hours": 0.01}, "ωB97M-V": {"core_hours": 42.03, "card_hours": 0.01}, "searches, and other runs": {"core_hours": 569.27, "card_hours": 0.17}}}